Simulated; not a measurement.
{"formula": "Cu3Sn", "space_group": "Cmcm", "property": "relaxed structure and ground state", "method": {"name": "PBEsol", "program": "VASP 6.6.1", "in_general": "The crystal is relaxed with density functional theory in VASP, a plane-wave PAW code, using PBEsol, a GGA functional, with spin. DFT starts from a learned potential's guess (PET-MAD or PET-OMat) where that lies near the starting structure, and from the starting structure too where the guess goes far. A few collinear magnetic orders are tried wherever a moment survives, and the relaxation keeps the starting symmetry unless such an order lowers it. All this is at 0 K, for perfectly ordered crystals, without zero-point energy, spin–orbit coupling, a Hubbard U or long-range dispersion forces. VASP gives the energies, forces and stresses, and our own optimiser moves the atoms and the cell, with the stress corrected for the finite cutoff."}, "values": {"volume_Å3_per_atom": 13.82, "density_g_per_cm3": 9.29, "formation_energy_eV_per_atom": -0.017, "band_gap_eV": 0.0, "magnetic_order": "none"}, "structure": {"cell": {"a": 5.442, "b": 47.609, "c": 4.268}, "sites": [["Cu", "4c", 0, 0.0302, 0.25], ["Cu", "4c", 0, 0.1294, 0.25], ["Cu", "4c", 0, 0.2298, 0.25], ["Cu", "4c", 0, 0.3301, 0.25], ["Cu", "4c", 0, 0.4308, 0.25], ["Cu", "8g", 0.2378, 0.9843, 0.25], ["Cu", "8g", 0.2448, 0.5842, 0.25], ["Cu", "8g", 0.2468, 0.6844, 0.25], ["Cu", "8g", 0.2472, 0.7845, 0.25], ["Cu", "8g", 0.2491, 0.8846, 0.25], ["Sn", "4c", 0, 0.534, 0.25], ["Sn", "4c", 0, 0.6344, 0.25], ["Sn", "4c", 0, 0.7344, 0.25], ["Sn", "4c", 0, 0.8345, 0.25], ["Sn", "4c", 0, 0.9338, 0.25]], "relaxed_in": "PBEsol", "starting_structure": "a measured one from the Crystallography Open Database", "before_relaxation": {"space_group": "Cmcm", "cell": {"a": 5.52, "b": 47.79, "c": 4.333}, "sites": [["Cu", "4c", 0, 0.0309, 0.25], ["Cu", "4c", 0, 0.1304, 0.25], ["Cu", "4c", 0, 0.2308, 0.25], ["Cu", "4c", 0, 0.3308, 0.25], ["Cu", "4c", 0, 0.4314, 0.25], ["Cu", "8g", 0.2385, 0.984, 0.25], ["Cu", "8g", 0.2466, 0.5841, 0.25], ["Cu", "8g", 0.2474, 0.6843, 0.25], ["Cu", "8g", 0.248, 0.784, 0.25], ["Cu", "8g", 0.2489, 0.8838, 0.25], ["Sn", "4c", 0, 0.5338, 0.25], ["Sn", "4c", 0, 0.6338, 0.25], ["Sn", "4c", 0, 0.7339, 0.25], ["Sn", "4c", 0, 0.8337, 0.25], ["Sn", "4c", 0, 0.9332, 0.25]]}}, "measured": ["Measured at 293 K: a = 5.520 Å, b = 47.790 Å and c = 4.333 Å (Müller and Lidin, Acta Crystallographica B, 2014; COD 2310774). The relaxed volume is 3.3% smaller. In the measured cell, the relaxed fractional coordinates put every atom within 0.05 Å of its measured place."], "notes_on_the_results": {"notes": ["Relaxed Cu₃Sn: space group Cmcm, 40 atoms in the primitive cell, 13.82 Å³ per atom, 9.29 g/cm³", "Neighbours: Cu1, Cu3 and Cu4 have 8 Cu (6 at 2.54 to 2.61 and 2 at 2.92 to 2.95 Å) and 4 Sn at 2.72 to 2.74 Å [anticuboctahedron]. Cu2 has 8 Cu (2 at 2.56, 4 at 2.61 and 2 at 2.96 Å) and 4 Sn (2 at 2.73 and 2 at 2.74 Å) [anticuboctahedron]. Cu5, Cu6, Cu7, Cu8, Cu9 and Cu10 have 8 Cu at 2.54 to 2.96 Å and 4 Sn at 2.69 to 2.76 Å [anticuboctahedron]. Sn1, Sn2, Sn3, Sn4 and Sn5 have 12 Cu at 2.69 to 2.76 Å [anticuboctahedron]. The shortest Sn–Sn distance is 3.76 Å.", "Formation energy: −0.017 eV per atom, from fcc Cu (space group Fm-3m) and white Sn (space group I4_1/amd; PBEsol puts this form 30 meV per atom lower than grey Sn).", "Magnetism: no moments. No lower state came from starting with parallel spins.", "Band gap (PBEsol): none, so it is a metal. The density of states at the Fermi level, averaged over about 0.1 eV, is 0.27 per eV per atom."]}, "run_times": {"this_calculation": ["The learned potential PET-MAD, first guess at the structure, which DFT may not use (40 atoms): 15 s on 4 vCPUs (Intel Xeon).", "VASP, PBEsol single point, 4 runs (40 atoms): from 6.1 min (56 k-points, light settings) to 12 min (56 k-points, spin-polarised, light settings) on 32 vCPUs, summing to 36 min.", "The learned potential PET-OMat, finite-difference Hessian to precondition DFT's relaxation, 2 runs (40 atoms): 9 to 12 s each on 4 vCPUs.", "VASP, PBEsol relaxation, 2 runs (40 atoms): 25 min (49 k-points, 4 steps) and 40 min (90 k-points, 5 steps) on 32 vCPUs.", "VASP, PBEsol single point with band energies (40 atoms, 84 k-points, bands at 65 k-points): 41 min on 32 vCPUs (AMD EPYC).", "Together these used 76 vCPU-hours."]}}